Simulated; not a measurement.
{"formula": "C19H16O2", "space_group": "P-1", "property": "band gap under pressure", "method": {"name": "r²SCAN+rVV10, from cells of slightly less and more volume with the shape and atoms relaxed, at 0 K", "program": "dft", "known_error": "In our tests of r²SCAN on nine mostly stiff crystals without moments, the gap's dE/d ln V was on average 1.0 eV from the measured one and its dE/dP 7 meV per GPa, though a soft crystal's error per GPa can be many times that."}, "notes": ["Its molecules, chains or layers are only weakly bound to one another, so the modulus, and any slope per GPa, is rough.", "The remaining notes are on the crystal's structure and ground state.", "In a crystal of molecules, the gap in r²SCAN+rVV10 was typically 35 to 45% narrower than by G₀W₀ in our tests."], "values": {"gap_slope_with_pressure_meV_per_GPa": -127, "gap_slope_with_log_volume_eV": 1.54, "least_direct_gap_slope_with_log_volume_eV": 1.36, "hydrostatic_bulk_modulus_GPa": 12.1}, "structure": {"cell": {"a": 8.571, "b": 8.842, "c": 10.808, "alpha": 110.94, "beta": 100.54, "gamma": 108.73}, "sites": [["C", "2i", 0.0583, 0.2301, 0.3398], ["C", "2i", 0.0533, 0.0547, 0.8645], ["C", "2i", 0.0868, 0.1018, 0.2376], ["C", "2i", 0.1131, 0.8012, 0.6627], ["C", "2i", 0.1566, 0.3525, 0.6755], ["C", "2i", 0.2049, 0.3939, 0.4515], ["C", "2i", 0.2235, 0.0848, 0.8667], ["C", "2i", 0.2188, 0.553, 0.0956], ["C", "2i", 0.2256, 0.4897, 0.1958], ["C", "2i", 0.2531, 0.9568, 0.7659], ["C", "2i", 0.2709, 0.4231, 0.5977], ["C", "2i", 0.2714, 0.8028, 0.0247], ["C", "2i", 0.2707, 0.735, 0.1335], ["C", "2i", 0.2858, 0.2819, 0.6427], ["C", "2i", 0.284, 0.6076, 0.339], ["C", "2i", 0.2958, 0.5463, 0.4467], ["C", "2i", 0.3262, 0.8512, 0.2764], ["C", "2i", 0.333, 0.7894, 0.3777], ["C", "2i", 0.4095, 0.6067, 0.6738], ["H", "2i", 0.0193, 0.2705, 0.6144], ["H", "2i", 0.0281, 0.1519, 0.9432], ["H", "2i", 0.135, 0.7006, 0.5839], ["H", "2i", 0.1451, 0.7307, 0.9396], ["H", "2i", 0.1859, 0.4483, 0.7823], ["H", "2i", 0.2192, 0.1273, 0.2374], ["H", "2i", 0.1745, 0.459, -0.0146], ["H", "2i", 0.192, 0.3495, 0.164], ["H", "2i", 0.2394, 0.1497, 0.5571], ["H", "2i", 0.3021, 0.9449, 0.0697], ["H", "2i", 0.3325, 0.2057, 0.9482], ["H", "2i", 0.3853, 0.9772, 0.7681], ["H", "2i", 0.3664, 0.9929, 0.3094], ["H", "2i", 0.3686, 0.7834, 0.9753], ["H", "2i", 0.3765, 0.8823, 0.4879], ["H", "2i", 0.4048, 0.3256, 0.7268], ["O", "2i", 0.4203, 0.6763, 0.579], ["O", "2i", 0.5035, 0.6929, 0.7951]], "relaxed_in": "r²SCAN+rVV10", "starting_structure": "a measured one from the Crystallography Open Database"}, "ground_state": {"method": "r²SCAN+rVV10", "program": "dft", "energy_above_hull_meV_per_atom": 193, "band_gap_eV": 3.16, "magnetic_order": "none"}, "notes_on_the_results": {"notes": ["With 2% less and more volume (steps of 0.02 in ln V), and the shape and atoms relaxed, the pressure changes by +0.27 and −0.22 GPa, which is a bulk modulus of 12.1 GPa. Each 1% of volume changes a by 0.43%, b by 0.43% and c by 0.20%, and the angles too.", "The r²SCAN+rVV10 gap changes by −32 meV when squeezed and by +29 meV when stretched, so dE/d ln V is 1.54 eV and dE/dP is −127.4 meV per GPa.", "The least direct gap changes by −28 meV when squeezed and by +27 meV when stretched, so its dE/d ln V is 1.36 eV and its dE/dP is −112.3 meV per GPa.", "The remaining notes are on the crystal's structure and ground state.", "Its volume ends 7% smaller than in the measured structure from which it began. The calculation leaves out thermal and zero-point expansion."]}, "run_times": {"this_property": ["r²SCAN+rVV10 relaxation in a fixed cell, 11 runs (74 atoms, 72 k-points): from 39 s (6 steps) to 3.0 min (12 steps) on 16 vCPUs, summing to 20 min.", "r²SCAN+rVV10 single point with band energies, 3 runs (74 atoms, 18 k-points): from 27 s (bands at 68 k-points) to 47 s (bands at 67 k-points) on 16 vCPUs (Intel Xeon), summing to 1.9 min.", "Together these used 5.8 vCPU-hours."]}}